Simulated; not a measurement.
{"formula": "YCu4Al", "space_group": "Cmmm", "property": "electric field gradients and quadrupole couplings", "method": {"name": "r²SCAN", "program": "dft", "known_error": "In our tests on 74 crystals, 83 quadrupole couplings of various elements lay typically 10% from the measured ones, and within 25% four times in five, though small ones can be far off."}, "notes": ["The gradients are for atoms at rest. Vzz is the tensor's principal value of largest size. A coupling is the size of eQVzz/h, for the isotope's tabulated quadrupole moment Q (Stone, IAEA, INDC(NDS)-0833, 2021). A site's number counts its element's sites in the structure's order."], "caution": "Some of these results are doubtful; see the notes after them.", "values": {"sites": {"Y": {"Vzz_1e21_V_per_m2": 4.79, "asymmetry": 0.21}, "Cu1": {"Vzz_1e21_V_per_m2": 3.78, "asymmetry": 0.51, "Vzz_axis": "at 54° to its shortest bond (to Al)", "isotope": "63Cu", "quadrupole_coupling_size_MHz": 20.1, "highest_NQR_line_MHz": 10.5}, "Cu2": {"Vzz_1e21_V_per_m2": -2.85, "asymmetry": 0.66, "Vzz_axis": "along c", "isotope": "63Cu", "quadrupole_coupling_size_MHz": 15.2, "highest_NQR_line_MHz": 8.13}, "Al": {"Vzz_1e21_V_per_m2": 0.86, "asymmetry": 0.11, "isotope": "27Al", "quadrupole_coupling_size_MHz": 3.05, "highest_NQR_line_MHz": 0.912}}}, "structure": {"cell": {"a": 5.076, "b": 8.654, "c": 4.117}, "sites": [["Y", "2a", 0, 0, 0], ["Cu", "4f", 0.25, 0.25, 0.5], ["Cu", "4i", 0, 0.3326, 0], ["Al", "2c", 0.5, 0, 0.5]], "relaxed_in": "r²SCAN", "starting_structure": "a calculated one, made by putting other elements into a structure from the Materials Project or the Crystallography Open Database and relaxing it with the learned potential PET-OMat"}, "ground_state": {"method": "r²SCAN", "program": "dft", "energy_above_hull_meV_per_atom": 0, "magnetic_order": "none"}, "notes_on_the_results": {"notes": ["By Löwdin's projections, Cu1's d orbitals hold 9.74 electrons, and dxy + dx²−y² − (dxz + dyz)/2 − dz² is −0.01, with z along the axis of Vzz; Cu2's d orbitals hold 9.72 electrons, and dxy + dx²−y² − (dxz + dyz)/2 − dz² is +0.01, with z along the axis of Vzz. These counts move charge from anions to cations, so they compare only between sites with like neighbours, and to about 0.03 electron. A positive imbalance makes Vzz more positive, but uneven p orbitals, which aren't counted, often outweigh it.", "At Y and Al, a coarser mesh of k-points may change the gradient by up to a quarter, or by 0.04 × 10²¹ V/m² where it is small.", "The remaining notes are on the crystal's structure and ground state.", "Learned potentials relaxed some other structures of this formula and put them higher, and DFT didn't calculate them, so one may still be lower."]}, "run_times": {"this_property": ["r²SCAN single point with electric field gradients (6 atoms, 4,352 k-points): 15 s on 16 vCPUs (AMD EPYC).", "r²SCAN single point with electric field gradients (6 atoms, 2,048 k-points): 30 s on 4 vCPUs (AMD EPYC).", "r²SCAN single point (6 atoms, 1,000 k-points): 23 s on 4 vCPUs (AMD EPYC).", "Together these used 7.5 vCPU-minutes."]}}